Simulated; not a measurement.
{"formula": "GdTiSbO6", "space_group": "P312", "property": "orbital make-up of the electronic states", "method": {"name": "r²SCAN, with Löwdin's projections of the states", "program": "our DFT code", "known_error": "In our tests on 61 crystals, our DFT code and VASP agreed within 0.05 eV on a centre and 1 point on a share nine times in ten, but another choice of orbitals often changes a share by 10 to 60% of itself, and typically moves a centre by 0.1 eV, or by 0.3 for an early metal's d and 0.7 for a metal's p."}, "notes": ["Our DFT code projects the states on free atoms' orbitals, made orthogonal by Löwdin's method, and our own script averages over energy, so counts and shares are approximate.", "A shell's centre is the mean energy of the middle 80% of its filled states, over all its element's atoms, and its marks are the means around their 10% and 90% points. Its count includes its share of the bonds, so a formally empty shell has one too.", "What a shell has below the lowest energy that is counted, as in the 2s bands of N, O and F, is left out, so its count can be short.", "r²SCAN puts Gd's filled 4f states about 3 eV too high, and its empty ones too low.", "Energies are from the valence-band top, and states are counted down to −12 eV, or −17 for Sb 5s. A shell may have gaps between its marks, so its centre is a mean and needn't be a level. Weight in a distant band can pull a mark far out, and the centre too.", "The shares of the highest filled and the lowest empty state are means over any states that are degenerate with them. Those within 0.3 eV can differ, since a flatter band nearby can outweigh that state.", "The rest of the states lies in shells that aren't named, such as most elements' outer s, or in no orbital, as between the atoms. Most metals' empty p shells aren't projected on, so their neighbours' counts and shares take in part of that weight.", "The d shell of Gd is wide enough to take in part of the neighbours' states, so its weight in the filled states can be too high.", "These states are calculated without spin–orbit coupling, which would split Gd 4f and Sb 5p.", "The remaining notes are on the crystal's structure and ground state.", "In a wide-gap oxide of Ti, V, Nb, Ta, Mo or W, the gap in r²SCAN is typically 0 to 15% below the measured edge of absorption, by our tests.", "r²SCAN can choose the wrong magnetic order, or give one to a crystal that really has none."], "caution": "The crystal's structure or ground state is in some doubt; see the notes after the results.", "structure": {"cell": {"a": 5.187, "c": 4.938}, "sites": [["Gd", "1a", 0, 0, 0], ["Ti", "1d", "1/3", "2/3", 0.5], ["Sb", "1f", "2/3", "1/3", 0.5], ["O", "6l", 0.0019, 0.366, 0.2811]], "relaxed_in": "r²SCAN", "starting_structure": "a calculated one, made by putting other elements into a structure from the Materials Project or the Crystallography Open Database and relaxing it with the learned potential PET-OMat"}, "values": {"filled_shells": {"Gd 5d": {"electrons_per_atom": 1.0, "centre_eV": -2.52, "lower_mark_eV": -4.6, "upper_mark_eV": -0.8}, "Gd 4f": {"electrons_per_atom": 7.1, "centre_eV": -2.22, "lower_mark_eV": -2.5, "upper_mark_eV": -1.6}, "Ti 3d": {"electrons_per_atom": 1.9, "centre_eV": -2.76, "lower_mark_eV": -4.5, "upper_mark_eV": -1.1}, "Sb 5s": {"electrons_per_atom": 0.7, "centre_eV": -7.23, "lower_mark_eV": -7.4, "upper_mark_eV": -6.3}, "Sb 5p": {"electrons_per_atom": 1.0, "centre_eV": -4.22, "lower_mark_eV": -4.6, "upper_mark_eV": -2.6}, "O 2p": {"electrons_per_atom": 5.0, "centre_eV": -1.91, "lower_mark_eV": -4.4, "upper_mark_eV": -0.4}}, "shares_within_0.3_eV_of_the_valence_band_top_percent": {"O 2p": 95, "Gd 5d": 1, "Gd 4f": 1, "Ti 3d": 1, "the rest": 1}, "shares_within_0.3_eV_of_the_conduction_band_bottom_percent": {"Ti 3d": 71, "O 2p": 11, "Sb 5s": 10, "Gd 5d": 3, "Gd 4f": 1, "the rest": 4}, "shares_of_the_highest_filled_state_percent": {"O 2p": 95, "Gd 4f": 2, "the rest": 1}, "shares_of_the_lowest_empty_state_percent": {"Ti 3d": 70, "Sb 5s": 12, "O 2p": 7, "Gd 5d": 3, "Gd 4f": 1, "the rest": 8}, "other_spins_edge_below_the_valence_band_top_eV": 0.06, "other_spins_edge_above_the_conduction_band_bottom_eV": 0.0, "top_and_bottom_have_opposite_spins": false}, "ground_state": {"method": "r²SCAN", "program": "our DFT code", "energy_above_hull_meV_per_atom": 15, "magnetic_order": "ferromagnetic", "kind_of_order_is_decided_in_this_method": false}, "notes_on_the_results": {"notes": ["The remaining notes are on the crystal's structure and ground state.", "The magnetic order is undecided, since the lowest states are too close to rank with confidence."]}, "run_times": {"this_property": ["Our DFT code, r²SCAN single point with density of states (9 atoms, 180 k-points, 1,859-point k-mesh for the density of states, spin-polarised): 49 s on 16 vCPUs (Intel Xeon)."]}}